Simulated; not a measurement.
{"formula": "YSc6Te8", "space_group": "Fm-3m", "property": "electric field gradients and quadrupole couplings", "method": {"name": "r²SCAN+rVV10", "program": "dft", "known_error": "In our tests on 74 crystals, 83 quadrupole couplings of various elements lay typically 10% from the measured ones, and within 25% four times in five, though small ones can be far off."}, "notes": ["The gradients are for atoms at rest. Vzz is the tensor's principal value of largest size. A coupling is the size of eQVzz/h, for the isotope's tabulated quadrupole moment Q (Stone, IAEA, INDC(NDS)-0833, 2021). A site's number counts its element's sites in the structure's order.", "Spin–orbit coupling is left out, which can move the gradients at and beside Te. In our tests it moved some heavy elements' by next to nothing, and Bi's in Bi₂Se₃ by over half."], "caution": "Some of these results are doubtful; see the notes after them.", "values": {"sites": {"Y": {"Vzz_1e21_V_per_m2": 0.0}, "Sc": {"Vzz_1e21_V_per_m2": -0.57, "asymmetry": 0.29, "Vzz_axis": "along ⟨110⟩", "isotope": "45Sc", "quadrupole_coupling_size_MHz": 3.02, "highest_NQR_line_MHz": 0.643}, "Te1": {"Vzz_1e21_V_per_m2": 0.0}, "Te2": {"Vzz_1e21_V_per_m2": -7.3, "asymmetry": 0.0}}}, "structure": {"cell": {"a": 11.717}, "sites": [["Y", "4a", 0, 0, 0], ["Sc", "24d", 0, 0.25, 0.25], ["Te", "8c", 0.25, 0.25, 0.25], ["Te", "24e", 0.2609, 0, 0]], "relaxed_in": "r²SCAN+rVV10", "starting_structure": "a calculated one from the Alexandria database"}, "ground_state": {"method": "r²SCAN+rVV10", "program": "dft", "energy_above_hull_meV_per_atom": 47, "magnetic_order": "none", "kind_of_order_is_decided_in_this_method": false}, "notes_on_the_results": {"notes": ["At Sc, a coarser mesh of k-points changes the gradient by 11%.", "At Te2, a coarser mesh of k-points may change the gradient by up to a quarter, or by 0.04 × 10²¹ V/m² where it is small.", "The remaining notes are on the crystal's structure and ground state.", "The magnetic order is undecided, since the lowest states are too close to rank with confidence."]}, "run_times": {"this_property": ["r²SCAN+rVV10 single point with electric field gradients (15 atoms, 8×8×8 k-mesh): 14 s on 16 vCPUs (AMD EPYC).", "r²SCAN+rVV10 single point with electric field gradients (15 atoms, 6×6×6 k-mesh): 26 s on 4 vCPUs (AMD EPYC).", "Together these used 5.5 vCPU-minutes."]}}